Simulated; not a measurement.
{"formula": "Ge3TeSe2", "space_group": "P3m1", "property": "point defect", "of": {"defect": "Te on Ge's site", "site": ["Ge", "1b", "1/3", "2/3", 0.323]}, "method": {"name": "r²SCAN+rVV10 supercell at one k-point, searched from several starting structures in PBEsol, corrected for its size, and set against HSE06's band edges", "program": "VASP 6.6.1, with our DFT code for the band edges and the permittivity, and pydefect 0.10.1 for the correction"}, "notes": ["Charges from +2 to 0 were calculated, in a supercell of 54 atoms whose images lie 12.0 Å apart. There, at one mean-value k-point, away from Γ, VASP relaxed 15 defect structures with PBEsol, and then, with r²SCAN+rVV10, the best at each charge that the defect held. A relaxation stops, often at its first step in the second functional, once it is predicted to gain under 4 meV more in the first or 8 meV in the second, and that gain is counted. One that runs out of steps may have up to 50 meV left. The size correction (after Kumagai and Oba) uses a static permittivity of 35 to 99 by axis. Of three sites it is on the one that is lowest at a charge of +2, by 0.08 and 0.13 eV in PBEsol. Its other charges were started only there, and on another site its levels may differ.", "Only the nearest neighbours are listed, so longer bonds may be left out.", "The remaining notes are on the crystal's structure and ground state.", "Without spin–orbit coupling, a narrow gap in r²SCAN+rVV10 of a compound of Sb, Te, Hg or Tl can be too wide as well as too narrow.", "With spin–orbit coupling a gap in r²SCAN+rVV10 is usually too narrow, so it needn't be nearer the real one than the gap without."], "caution": "Some of these results are doubtful; see the notes after them.", "structure": {"cell": {"a": 4.007, "c": 10.456}, "sites": [["Ge", "1a", 0, 0, 0], ["Ge", "1b", "1/3", "2/3", 0.323], ["Ge", "1c", "2/3", "1/3", 0.6801], ["Te", "1a", 0, 0, 0.4702], ["Se", "1b", "1/3", "2/3", 0.8038], ["Se", "1c", "2/3", "1/3", 0.1246]], "relaxed_in": "r²SCAN+rVV10", "starting_structure": "a calculated one from the Open Quantum Materials Database"}, "values": {"host_band_gap_eV": 0.69, "stable_charges": [2, 0], "further_charges_may_be_stable": true, "transition_levels": [{"charges": "+2/0", "above_valence_band_eV": 0.27, "below_conduction_band_eV": 0.43}], "formation_energy_with_fermi_level_at_valence_band_top_eV": {"+2": 0.82, "+1": 1.15, "0": 1.36}, "formation_energy_with_fermi_level_in_mid_gap_eV": 1.36, "growth_for_these_energies": {"favours_the_defect": "most", "chemical_potentials_from_elements_at_0_K_eV": {"Te": -0.07, "Ge": -0.07}, "in_equilibrium_with": ["the phases into which the crystal would decompose, in its place", "solid GeSe from Alexandria", "solid GeTe from Alexandria", "solid GeSe₂ from the Materials Project"]}, "opposite_growth": {"chemical_potentials_from_elements_at_0_K_eV": {"Te": -0.14, "Ge": 0.0}, "in_equilibrium_with": ["the phases into which the crystal would decompose, in its place", "elemental Ge", "solid GeTe from Alexandria"], "adds_to_formation_energy_eV": 0.13}, "capture_of_a_carrier": {"charge_before": 2, "captures": "electron", "zero_phonon_line_eV": 0.37, "relaxation_energy_eV": 0.23, "mean_phonon_energy_meV": 11, "huang_rhys_factor": 20.9, "classical_barrier_to_nonradiative_capture_eV": 0.02, "emission_peak_if_radiative_eV": null, "emission_width_at_300_K_eV": null}}, "ground_state": {"method": "r²SCAN+rVV10", "program": "our DFT code", "energy_above_hull_meV_per_atom": 55, "magnetic_order": "none"}, "notes_on_the_results": {"notes": ["Aligned by the mean electrostatic potential, HSE06's valence-band top lies 0.06 eV below r²SCAN+rVV10's, and its conduction-band bottom 0.09 eV above r²SCAN+rVV10's, whose gap is 0.54 eV with the supercell's settings. These values leave out spin–orbit coupling, which narrows the ground state's gap by 0.12 eV. Unless it is said below, a deep level stays put while those edges move, so its depth changes by that edge's shift.", "The level (+2/0) takes more than one electron at once, but there the charge +1 lies 0.06 eV higher, so near that a negative U isn't shown.", "At a charge of +2, it has 3 Te at 2.84 to 2.93 Å and 3 Se at 3.19 to 3.32 Å, where Ge had 3 Te at 2.78 Å and 3 Se at 3.11 Å. At a charge of 0, it has 3 Te at 2.82 to 3.32 Å and 3 Se at 3.08 to 3.30 Å, where Ge had 3 Te at 2.78 Å and 3 Se at 3.11 Å.", "These energies put the crystal 55 meV per atom above its competing phases of other formulas, so it is taken as level with them, which narrows the chemical potentials' range or fixes them.", "At a charge of +2 the defect can capture an electron from the conduction-band bottom, which frees 0.37 eV. The atoms then move, by 3.9 amu^½ Å in mass-weighted distance, and give 0.23 eV to phonons, so the emission peaks at 0.15 eV. Of that relaxation, 0.05 eV is the correction for the cell's size, mostly for the ions' polarisation beyond it. The motion and its forces are only those within the cell. By the forces that set off that motion, the phonons' mean energy is 11 meV, and so the Huang–Rhys factor is 21. That makes the band 0.12 eV wide at half its height in the cold, and 0.26 eV at 300 K. The two states' parabolas cross 0.02 eV up, which is the classical barrier to capture without light. Any error in HSE06's gap passes into these energies. This capture is at the level (+2/+1), 0.32 eV above the valence-band top and 0.37 eV below the conduction-band bottom. That isn't among the levels above, since the state at a charge of +1 misses being stable by 0.06 eV where it comes nearest. In that state, with one unpaired electron and 51% of the atoms' spin on two Te, it has 3 Te at 2.82 to 3.18 Å and 3 Se at 3.22 to 3.25 Å, where Ge had 3 Te at 2.78 Å and 3 Se at 3.11 Å. Stiff modes rule the phonons' mean energy, so the Huang–Rhys factor is a lower bound. By these energies so much of what the capture frees goes to phonons that it would hardly give light, so its peak and width are only for information. In our tests in GaN, this method's emission peaks were 0.15 to 0.9 eV too low.", "No run was made at a negative charge, since the search stops where PBEsol shows no level of the defect's own for more electrons, so such a state isn't ruled out. That near the valence-band top, and at so high a charge, (+2/0) may not lie in the gap at all, given the error of the correction for the cell's size. Not every starting structure settled in the search for a distortion that traps an electron at a charge of +2, so a lower state at a charge of +1 may have been missed.", "No growth is in equilibrium with so unstable a crystal. Its own atoms' chemical potentials are on average 0.06 eV higher than those that are used, and one element's may be many times that, which would shift the formation energies, but not the levels."], "on_the_method": {"known_error": "This sort of defect wasn't checked systematically, but donors' levels deeper than 0.1 eV were 0.4 eV from measured ones on average, and anion vacancies' 0.6 eV; formation energies were 0.5 eV off for Schottky and Frenkel pairs, nearly all in halides, and a like calculation of neutral oxygen vacancies was 0.8 eV off."}}, "run_times": {"this_property": ["Our DFT code, r²SCAN single point, 2 runs (6 atoms): 5 s (72 k-points) and 8 s (243 k-points) on 4 vCPUs.", "Our DFT code, r²SCAN single point with band energies (6 atoms, 192 k-points, bands at 124 k-points): 11 s on 16 vCPUs (Intel Xeon).", "Our DFT code, r²SCAN single point with band energies, 2 runs (6 atoms, 192 k-points): 6 s (bands at 15 k-points) and 14 s (bands at 39 k-points) on 4 vCPUs.", "Our DFT code, HSE06 single point with band energies, 2 runs (6 atoms, 144 k-points): 58 s (bands at 1 k-point) and 1.9 min (bands at 5 k-points) on 16 vCPUs.", "Our DFT code, r²SCAN single point with band energies (6 atoms, 144 k-points, bands at 4 k-points): 9 s on 4 vCPUs (Intel Xeon Platinum 8488C).", "Our DFT code, r²SCAN DFPT Γ-point phonons, permittivity and Born charges with their ground state (6 atoms, 243 k-points, 1,125-point k-mesh for the density and further k-points of its own for the field's response): 12 min on 4 vCPUs (Intel Xeon Platinum 8488C).", "pydefect, finite-size charge corrections, 12 runs: 2 to 3 s each on 4 vCPUs, summing to 28 s.", "Its runs, timed or not, include those on the perfect crystal, and any on an element, but not those behind its hull of competing phases."]}}